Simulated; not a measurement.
{"formula": "Ca3Cu4Sb4", "space_group": "P-3m1", "property": "Bader charges", "method": {"name": "r²SCAN, with Bader's analysis of the density", "program": "our DFT code", "known_error": "In our tests on over 100 crystals, our DFT code's and VASP's mean charges of an element differed by 0.01 e in the median, and by about 0.3 e at most, in perchlorates, where our DFT code's match a calculation with all the electrons."}, "notes": ["Sites are numbered by element in the order of the structure's list, and are given only where an element's atoms differ by 0.05 e or more.", "A Bader charge is not an oxidation state: in a salt it's usually smaller, and in an alloy it also counts how the atoms share the space.", "Our own script averages the atoms' charges, and gives any maximum of the density on a bond between two like atoms of a non-metal or metalloid to those atoms.", "Electrons between the atoms, as in an electride, count as an atom's unless the density has a maximum there.", "The values leave out spin–orbit coupling."], "values": {"mean_charges_e": {"Ca": 1.42, "Cu": -0.18, "Sb": -0.89}, "charges_of_unlike_sites_e": {"Cu1": -0.3, "Cu2": -0.06, "Sb1": -0.67, "Sb2": -1.11}, "mean_basin_volumes_Å3": {"Ca": 14.5, "Cu": 18.4, "Sb": 34.7}}, "structure": {"cell": {"a": 4.395, "c": 15.3}, "sites": [["Ca", "1a", 0, 0, 0], ["Ca", "2c", 0, 0, 0.2739], ["Cu", "2d", "1/3", "2/3", 0.1455], ["Cu", "2d", "1/3", "2/3", 0.5723], ["Sb", "2d", "1/3", "2/3", 0.4003], ["Sb", "2d", "1/3", "2/3", 0.8648]], "relaxed_in": "r²SCAN", "starting_structure": "a calculated one from the Open Quantum Materials Database"}, "ground_state": {"method": "r²SCAN", "program": "our DFT code", "energy_above_hull_meV_per_atom": 50, "magnetic_order": "none"}, "run_times": {"this_property": ["Our DFT code, r²SCAN single point with Bader charges (11 atoms, 450 k-points): 50 s on 4 vCPUs (AMD EPYC)."]}}